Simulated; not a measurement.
{"formula": "Ga3AsSe3", "space_group": "Cm", "property": "band gap under pressure", "method": {"name": "r²SCAN+rVV10, from cells of slightly less and more volume with the shape and atoms relaxed, at 0 K", "program": "dft", "known_error": "In our tests of r²SCAN on nine mostly stiff crystals without moments, the gap's dE/d ln V was on average 1.0 eV from the measured one and its dE/dP 7 meV per GPa, though a soft crystal's error per GPa can be many times that."}, "caution": "The crystal's structure or ground state is in some doubt; see the notes after the results.", "structure": {"cell": {"a": 12.975, "b": 3.88, "c": 6.787, "beta": 99.2}, "sites": [["Ga", "2a", 0, 0, 0], ["Ga", "2a", 0.2313, 0, 0.7664], ["Ga", "2a", 0.4937, 0, 0.5056], ["As", "2a", 0.4231, 0, 0.8157], ["Se", "2a", 0.1821, 0, 0.0816], ["Se", "2a", 0.6821, 0, 0.5427], ["Se", "2a", 0.9213, 0, 0.3095]], "relaxed_in": "r²SCAN+rVV10", "starting_structure": "a calculated one, made by putting other elements into a structure from the Materials Project or the Crystallography Open Database and relaxing it with the learned potential PET-OMat"}, "values": {"gap_slope_with_pressure_meV_per_GPa": 113, "gap_slope_with_log_volume_eV": -5.24, "least_direct_gap_slope_with_log_volume_eV": -4.88, "hydrostatic_bulk_modulus_GPa": 46.3}, "ground_state": {"method": "r²SCAN+rVV10", "program": "dft", "energy_above_hull_meV_per_atom": 10, "band_gap_eV": 0.79, "magnetic_order": "none"}, "notes_on_the_results": {"notes": ["With 2% less and more volume (steps of 0.02 in ln V), and the shape and atoms relaxed, the pressure changes by +0.97 and −0.88 GPa, which is a bulk modulus of 46.3 GPa. Each 1% of volume changes a by 0.36%, b by 0.27% and c by 0.34%, and the angles too.", "The r²SCAN+rVV10 gap changes by +106 meV when squeezed and by −103 meV when stretched, so dE/d ln V is −5.24 eV and dE/dP is 113.3 meV per GPa.", "The least direct gap changes by +98 meV when squeezed and by −97 meV when stretched, so its dE/d ln V is −4.88 eV and its dE/dP is 105.4 meV per GPa.", "The remaining notes are on the crystal's structure and ground state.", "At its size, the gap in r²SCAN+rVV10 is typically 20 to 40% too narrow, by our tests, and can be under half the real one."]}, "run_times": {"this_property": ["r²SCAN+rVV10 relaxation in a fixed cell, 9 runs (7 atoms, 240 k-points): from 7 s (1 step) to 28 s (4 steps) on 16 vCPUs (AMD EPYC), summing to 3.0 min.", "r²SCAN+rVV10 single point with band energies, 3 runs (7 atoms, 128 k-points): from 25 s (bands at 44 k-points) to 28 s (bands at 65 k-points) on 4 vCPUs (AMD EPYC), summing to 78 s.", "Together these used 53 vCPU-minutes."]}}